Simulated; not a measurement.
{"property": "core-level binding energies and their shifts (XPS)", "surface": "bare RuAl(110)", "species": "HNEtMe (ethylmethylamine), adsorbed whole. Its N is bonded to 1 Ru of the surface.", "structure_from": "r²SCAN+rVV10 in our DFT code relaxed it, after a search with a learned potential. It's the lowest structure found in which the adsorbate stays whole, and its reactions, which may lead lower, weren't searched for. In that functional it lies at -1.49 eV from the clean slab and the free adsorbate.", "series": ["Core levels after adsorption of the secondary amines on bare RuAl(110), changing the alkyl groups", "Core levels after adsorption of HNEtMe on bare silicides and aluminides, changing the compound"], "slab": "The slab was cut from the bulk crystal, with 4 atomic layers. The lowest 2 are held at the bulk's places. Here its cell has 32 Ru, 32 Al, 3 C, N and 9 H in all, on 1.00 nm², which makes 1.00 of the added species per nm².", "definition": "A binding energy is the energy that takes one electron out of that atom's core shell, with the other electrons relaxed and the nuclei held, as in the main line of an X-ray photoelectron spectrum (XPS). It counts from the Fermi level. For a shift from a gas, the clean face's work function is added. A shift is this line less the other, so that a positive one is a higher binding energy. Its initial-state part is the change in the depth of the shell's Kohn–Sham level without a hole, and its final-state part is the rest, which is negative where the hole is better screened. Satellites, multiplets and vibrations are left out.", "method": "Plane-wave PAW DFT in VASP 6.6.1, in r²SCAN, RPBE and PBEsol, all on that one structure, with a cutoff of 450 eV, real-space projectors, Gaussian smearing of 0.15 eV, a Γ-centred 3×3 mesh, and the Coulomb kernel cut off across the vacuum. The PAW files are Ru, Al_GW, C, N_GW and H. Each energy is the difference of two self-consistent total energies, with and without the hole (ΔSCF). The hole is spherical and has no spin, and the rest of the core is frozen. The runs have no spin. The electron goes to the Fermi level. Our own classical correction, for a charge and its mirror image with the calculated dipole, takes out the repulsion of the hole's periodic images. Charges are Bader's, from critic2, and count the hole's own. They're only a rough guide to a shift, since a hole makes its atom's basin swell, and the border between two atoms of one element moves easily. So a species' gain of Bader electrons overstates what the hole draws from the slab, most of all where its atom is bonded to the surface. A bond here is a distance within about 0.4 Å of the sum of two covalent radii.", "scale": "The calculation gives only differences, so each functional is made to match one measured line of each element, which no shift depends on: N 1s at 405.52 eV in NH3 gas (as given by Jana and Herbert, 2023); C 1s at 290.84 eV in CH4 gas (as given by Wang and Chong, 2025); Ru 3d5/2 at 280 eV from the Fermi level in ruthenium (as given by the X-Ray Data Booklet); Al 2p3/2 at 72.7 eV from the Fermi level in aluminium (as given by Preobrajenski et al., 2021).", "known_errors": "Our lab check was on faces of metals, clean and with atoms or small molecules. r²SCAN missed 19 measured shifts of the substrate's own top atoms by 0.07 eV on average, or 20% of their mean size (RPBE by 0.06 eV and PBEsol by 0.06 eV), and by 0.1 at most, and had the right sign in 15 of the 15 of 0.2 eV or more. It missed 34 binding energies by 0.20 eV on average, or 0.05% (RPBE by 0.26 eV and PBEsol by 0.27 eV), and by 0.7 at most. In a change of those from one species or surface to another it missed by 0.29 eV, or 23% of the changes' mean size. That met our own marks. It had no case like this one, with such a species on this sort of substrate, so these values' errors may be larger. The scale of Ru and Al is set in a metallic crystal, and carries over to other materials less well. On such scales r²SCAN's binding energies of gases were off from measurements by -0.1 to +0.1 eV for Sn, -1.2 to -0.3 eV for Ti, -1.1 to -0.3 eV for Cr, +0.3 to +0.4 eV for Fe and +0.2 to +0.9 eV for Co (at most 0.3%), and no other element was tested. A distance between such a line and another element's has that error too, and shifts between like compounds should be surer. On the molecules by which we chose the PAW files, r²SCAN's shifts differed on average from those of all-electron PySCF, whose whole core relaxes, by 0.04 eV for N (1%; 8 molecules; 0.02 eV in the final-state part alone), 0.05 eV for C (1%; 10 molecules; 0.03 eV in the final-state part alone), 0.34 eV for Ru (5%; 3 molecules; 0.07 eV in the final-state part alone) and 0.15 eV for Al (6%; 6 molecules; 0.09 eV in the final-state part alone). In tests on Al, Cu or Ru, a line moved by 0.02 eV on average and 0.07 at most with the holes twice as far apart, at the same coverage (6 holes, in PBEsol); by 0.01 eV on average and 0.02 at most with a finer k-mesh (6 holes, in PBEsol); by 0.04 eV on average and 0.14 at most with a cutoff of 600 eV and exact projectors (6 holes, in r²SCAN). At the top of a tall species the holes' distance moved one by 0.11 eV. No thicker slab of a metal was tested. No shift of a surface species from a free molecule was checked against measurements, and such a one also has the error of the face's vacuum level. The lines are for this coverage, and include the field of the species in the other cells. In three PBEsol tests outside metals, a quarter of the coverage moved a line by 0.14 to 0.37 eV, or 14 to 27% of the species' change to the vacuum level. A line also depends on its structure: bonds 0.02 Å shorter moved one molecule's Hf 4f by 0.22 eV.", "substrate": {"about": "Its own lines are of a hole in a supercell of 128 atoms of the bulk crystal, at the slab's calculated lattice. The scales' crystals have lattices of their own, so even a pure metal's line can differ a little from the one that sets its scale.", "binding_energy_eV": {"Ru 3d5/2": {"r²SCAN": 278.67, "RPBE": 278.71, "PBEsol": 278.68}, "Al 2p3/2": {"r²SCAN": 71.62, "RPBE": 71.71, "PBEsol": 71.67}}, "clean_face's_work_function_eV": {"r²SCAN": 4.75, "RPBE": 4.58, "PBEsol": 4.8}, "work_function_with_the_species_in_r²SCAN_eV": 3.6}, "lines": [{"line": "N 1s", "atom": "N1", "which_is": "N in HNEtMe, bonded to H and 2 C, and to Ru of the surface", "atoms_like_it_with_itself": 1, "bond_lengths_ang": {"H": [1.02], "C": [1.48, 1.48], "surface Ru": [2.28]}, "height_over_the_clean_face's_outermost_heavy_atom_ang": 2.4, "binding_energy_eV": {"r²SCAN": 400.03, "RPBE": 400.06, "PBEsol": 400.12}, "shifts": [{"from": "free HNEtMe's N bonded to H and 2 C", "eV": {"r²SCAN": 0.14, "RPBE": 0.03, "PBEsol": 0.18}, "initial-state_part_in_r²SCAN_eV": 2.85, "final-state_part_in_r²SCAN_eV": -2.71}], "in_r²SCAN": {"bader_charge_without_and_with_the_hole_e": [-1.11, -1.18], "species'_gain_of_bader_electrons_with_the_hole": 0.41, "correction_for_the_hole's_images_already_included_eV": -0.05}}, {"line": "C 1s", "atom": "C2", "which_is": "C in HNEtMe, bonded to 3 H and N", "atoms_like_it_with_itself": 1, "bond_lengths_ang": {"H": [1.09, 1.09, 1.1], "N": [1.48]}, "height_over_the_clean_face's_outermost_heavy_atom_ang": 3.0, "binding_energy_eV": {"r²SCAN": 285.78, "RPBE": 285.75, "PBEsol": 285.7}, "shifts": [{"from": "free HNEtMe's C bonded to 3 H and N", "eV": {"r²SCAN": -0.78, "RPBE": -0.92, "PBEsol": -0.82}, "initial-state_part_in_r²SCAN_eV": 1.61, "final-state_part_in_r²SCAN_eV": -2.39}], "in_r²SCAN": {"bader_charge_without_and_with_the_hole_e": [0.28, -0.79], "species'_gain_of_bader_electrons_with_the_hole": 0.39, "correction_for_the_hole's_images_already_included_eV": -0.07}}, {"line": "C 1s", "atom": "C3", "which_is": "C in HNEtMe, bonded to 2 H, N and C", "atoms_like_it_with_itself": 1, "bond_lengths_ang": {"H": [1.09, 1.1], "N": [1.48], "C": [1.51]}, "height_over_the_clean_face's_outermost_heavy_atom_ang": 3.2, "binding_energy_eV": {"r²SCAN": 286.19, "RPBE": 286.17, "PBEsol": 286.15}, "shifts": [{"from": "free HNEtMe's C bonded to 2 H, N and C", "eV": {"r²SCAN": -0.38, "RPBE": -0.51, "PBEsol": -0.41}, "initial-state_part_in_r²SCAN_eV": 1.73, "final-state_part_in_r²SCAN_eV": -2.11}], "in_r²SCAN": {"bader_charge_without_and_with_the_hole_e": [0.34, -0.78], "species'_gain_of_bader_electrons_with_the_hole": 0.39, "correction_for_the_hole's_images_already_included_eV": -0.09}}, {"line": "C 1s", "atom": "C4", "which_is": "C in HNEtMe, bonded to 3 H and C", "atoms_like_it_with_itself": 1, "bond_lengths_ang": {"H": [1.09, 1.09, 1.11], "C": [1.51]}, "height_over_the_clean_face's_outermost_heavy_atom_ang": 3.1, "binding_energy_eV": {"r²SCAN": 284.9, "RPBE": 284.89, "PBEsol": 284.86}, "shifts": [{"from": "free HNEtMe's C bonded to 3 H and C", "eV": {"r²SCAN": -0.94, "RPBE": -1.08, "PBEsol": -0.97}, "initial-state_part_in_r²SCAN_eV": 1.66, "final-state_part_in_r²SCAN_eV": -2.6}], "in_r²SCAN": {"bader_charge_without_and_with_the_hole_e": [0.0, -1.11], "species'_gain_of_bader_electrons_with_the_hole": 0.38, "correction_for_the_hole's_images_already_included_eV": -0.07}}, {"line": "Ru 3d5/2", "atom": "Ru5", "which_is": "surface Ru bonded to 6 Al and 4 Ru, and to N of the species", "atoms_like_it_with_itself": 1, "bond_lengths_ang": {"Al": [2.58, 2.58, 2.59, 2.59, 2.67, 2.67], "Ru": [2.98, 2.99, 3.08, 3.09], "species N": [2.28]}, "height_over_the_clean_face's_outermost_heavy_atom_ang": 0.2, "binding_energy_eV": {"r²SCAN": 278.87, "RPBE": 278.88, "PBEsol": 278.88}, "shifts": [{"from": "the substrate's own line", "eV": {"r²SCAN": 0.2, "RPBE": 0.17, "PBEsol": 0.2}, "initial-state_part_in_r²SCAN_eV": 0.32, "final-state_part_in_r²SCAN_eV": -0.12}], "in_r²SCAN": {"bader_charge_without_and_with_the_hole_e": [-1.49, -1.36], "correction_for_the_hole's_images_already_included_eV": 0.0}}], "agreement_of_the_functionals": {"shifts_whose_sign_they_agree_on": 4, "shifts_whose_sign_they_disagree_on": 0, "other_shifts_within_0.1_eV_of_zero_in_one_or_more": 1, "their_mean_span": "0.12 eV, or 24% of the shifts' mean size"}, "clean_face's_top_atoms'_binding_energies_in_r²SCAN_eV": ["Ru bonded to 6 Al and 4 Ru, 0.0 Å deep: 278.53", "Ru bonded to 8 Al and 6 Ru, 2.1 Å deep: 278.81"], "structure": {"about": "In Å, with z along the outward normal. The atoms with lines are numbered, and the rest of the species and the slab's nearest atoms follow.", "cell_ang": [[11.907, 0.0, 0.0], [-5.954, 8.42, 0.0], [0.0, 0.0, 21.0]], "atoms": ["N1 0.00 0.00 0.00", "C2 1.31 -0.38 0.57", "C3 -1.07 -0.65 0.79", "C4 -2.44 -0.03 0.63", "Ru5 -0.07 -0.04 -2.27", "H -3.13 -0.45 1.36", "H -2.89 -0.26 -0.36", "H -2.42 1.06 0.74", "H -0.79 -0.59 1.85", "H -1.08 -1.71 0.52", "H -0.10 1.00 0.13", "H 1.44 -1.46 0.46", "H 2.11 0.13 0.03", "H 1.36 -0.12 1.63", "Ru -3.05 -0.04 -2.43", "Al -1.55 -2.15 -2.47", "Al 1.41 -2.15 -2.47", "Al -1.55 2.08 -2.47", "Al 1.42 2.07 -2.47", "Ru 2.92 -0.04 -2.45", "Al -1.54 -0.04 -4.50", "Al 1.40 -0.04 -4.51", "Ru -0.07 -2.14 -4.54", "Ru -0.07 2.06 -4.54", "Al -4.53 -2.14 -2.44", "Al -4.53 2.07 -2.44"]}, "run_times": ["the ground state of a slab in VASP, in PBEsol and then RPBE and then r²SCAN (77 atoms): 657 s on 16 vCPUs (AMD EPYC).", "a core hole of a slab in VASP, in PBEsol and then RPBE and then r²SCAN, 5 runs (77 atoms): 837 to 1,296 s each on 16 vCPUs (AMD EPYC)."]}